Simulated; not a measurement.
{"molecule": "In(SiH3)", "what": "The cross section and rate for the ionisation of (silyl)indium by electrons, with its polarisability, in the gas", "formula": "H3InSi", "ligands": {"SiH3": "silyl"}, "about": "Each species is calculated as one molecule in vacuum, in its lowest form found. Molecules are chosen to fill series, and some have never been made.", "series": ["The ions of M(SiH3), in the gas", "The ions of InX, in the gas", "The ions of InMeₙ(SiH3), in the gas", "The ions of In(SiH3)ₙ, in the gas"], "method": {"structure": "The lowest form found of the neutral, a singlet, from starts that the learned potential OrbMol-v2 proposed. It was relaxed in ωB97X-D3(BJ), in PySCF.", "cross_section": "The binary-encounter-Bethe (BEB) model of Kim and Rudd (Phys. Rev. A 50, 3954), a formula with no fitted constant, on the binding and kinetic energies of Hartree–Fock orbitals from PySCF 2.15.1. Those are in def2-TZVP. The level with the largest share (97%) of the orbital that ωB97X-D3(BJ)'s ion lacks is moved to ωB97M-V's vertical ionisation energy, as is any that lies above that, and the others keep Hartree–Fock's energies, which are often too deep. The rates depend strongly on those levels, so they're rougher than the peak. It's the total over all the ions that a collision gives, but leaves out excitation followed by autoionisation. Orbitals of like energies are listed together. Atoms beyond Ne have that basis uncontracted, and SBKJC core potentials, after Huo and Kim (Chem. Phys. Lett. 319, 576). Ionisation from those cores is left out.", "on_G₀W₀'s_levels": "The same sum, on ωB97X-D3(BJ)'s orbitals in that basis, with their binding energies from PySCF's G₀W₀ (density-fitted, by analytic continuation), and with no level moved. Each estimates a band of the photoelectron spectrum, without spin–orbit coupling, though beyond about 20 eV a real band often breaks up into satellites. Levels that DFT puts deeper than 40 eV only keep DFT's energies, and are marked so. A level's make-up is Löwdin's, in the free atoms' orbitals.", "dipole_and_polarisability": "ωB97M-V without its VV10 term, in PySCF, with all electrons in x2c-TZVPPall and diffuse functions. The polarisability is the electronic part alone, from the dipole in small static fields."}, "checks_against_measurements": ["On 13 measured peak cross sections of main-group molecules (etchants, CO2 and halides of Si, Ga, Ge and Sn), BEB on Hartree–Fock's levels is off by a mean of 1.54 Å² (20.6%), and it misses the limits that were set beforehand (20% in values, 50% in their differences, and 85% of those with the right sign). Its mean signed error is -9.8%, and its largest is 3.71 Å². Its differences between related molecules are 38% off, and 10 of the 11 that are clearly not zero have the right sign. On those 13, BEB on G₀W₀'s levels is off by 22.7%, and misses the limits too. On 7 more (alcohols, oxides of nitrogen and C2H2), which are too few to judge, the two are off by 12.5% and 20.6%, or 16.1% and 19.5% with a rough value for SiMe4.", "The rates, and the cross sections away from the peak, aren't checked.", "On 240 measured photoelectron bands up to 20 eV, of 50 small closed-shell molecules with no metal (matched in order), G₀W₀ is off by a mean of 0.24 eV (1.6%) and at most 1.0 eV, which passes the limit of 3% that was set beforehand. On 58 measured first bands of closed shells, many with heavy atoms, G₀W₀ is off by a mean of 0.15 eV (1.3%) and at most 0.5 eV, which passes the limit of 3% that was set beforehand. Radicals' aren't checked.", "On 16 measured polarisabilities (of hydrides, halides, three metallocenes and OsO4), ωB97M-V is off by a mean of 0.31 Å³ (3.6%), which passes the limit of 6% that was set beforehand, as do its trends. It had no case like this one, so this counts as unchecked."], "vertical_ionisation_energy_eV": {"ωB97M-V": 7.46, "PBE0-D3(BJ)": 7.38, "r²SCAN-D4": 7.36, "B2GP-PLYP-D3(BJ)": 7.39, "CCSD(T)": 7.49}, "Hartree–Fock_orbitals_[binding_eV,kinetic_eV,electrons]": [[7.2, 14.9, 2, "moved to the ionisation energy"], [12.1, 15.1, 2], [12.5, 14.2, 4], [18.8, 9.0, 2], [27.8, 122.7, 10], [97.3, 89.6, 6], [144.6, 59.8, 2]], "BEB_cross_section_Å²": {"8 eV": 0.22, "10 eV": 1.05, "12 eV": 1.74, "15 eV": 3.41, "20 eV": 5.63, "30 eV": 8.1, "50 eV": 9.57, "70 eV": 9.49, "100 eV": 8.79, "200 eV": 6.66, "500 eV": 3.87, "1000 eV": 2.36}, "its_peak": {"eV": 56, "Å²": 9.62}, "BEB_rate_coefficient_for_Maxwellian_electrons_m³_per_s": {"kT = 2 eV": {"value": 1.1e-15, "with_the_methods'_highest_and_lowest_ionisation_energies": [1.1e-15, 1.2e-15]}, "kT = 3 eV": {"value": 5.5e-15, "with_the_methods'_highest_and_lowest_ionisation_energies": [5.4e-15, 5.8e-15]}, "kT = 5 eV": {"value": 2.4e-14, "with_the_methods'_highest_and_lowest_ionisation_energies": [2.4e-14, 2.5e-14]}, "kT = 10 eV": {"value": 9.2e-14, "with_the_methods'_highest_and_lowest_ionisation_energies": [9.1e-14, 9.3e-14]}}, "on_G₀W₀'s_levels": {"G₀W₀_levels_[binding_eV,kinetic_eV,electrons,make-up]": [[7.5, 15.8, 2, "32% Si 3p, 32% In 5p"], [11.8, 14.2, 4, "58% H 1s, 39% Si 3p"], [12.1, 16.3, 2, "68% In 5s, 24% Si 3p"], [17.0, 9.2, 2, "50% Si 3s, 40% H 1s"], [24.5, 121.3, 10, "100% In 4d"], [85.1, 89.9, 6, "100% In 4p", "DFT's"], [128.2, 60.5, 2, "100% In 4s", "DFT's"]], "BEB_cross_section_Å²": {"8 eV": 0.21, "10 eV": 1.01, "12 eV": 1.73, "15 eV": 3.58, "20 eV": 5.97, "30 eV": 8.66, "50 eV": 10.2, "70 eV": 10.1, "100 eV": 9.4, "200 eV": 7.15, "500 eV": 4.16, "1000 eV": 2.53}, "its_peak": {"eV": 56, "Å²": 10.3}, "BEB_rate_coefficient_for_Maxwellian_electrons_m³_per_s": {"kT = 2 eV": 1.1e-15, "kT = 3 eV": 5.6e-15, "kT = 5 eV": 2.5e-14, "kT = 10 eV": 9.7e-14}, "agreement": "Its first level, at 7.47 eV, is within 1% of ωB97M-V's vertical ionisation energy without its spin–orbit shift. Its peak is 7% above that on Hartree–Fock's levels, and its rate at kT = 3 eV is 2% above theirs."}, "in_ωB97M-V": {"dipole_moment_D": 1.85, "mean_polarisability_Å³": 13.1}, "atoms_in_ωB97X-D3(BJ)_Å": "In 0.000 0.000 0.000; Si -0.934 1.541 -1.994; H -0.867 3.003 -1.686; H -0.182 1.367 -3.275; H -2.366 1.269 -2.330", "run_times": ["ωB97X-D3(BJ) relaxations of a neutral species, with its vibrations, and its single points in four functionals and with spin–orbit coupling, and its ions at that structure, its Hartree–Fock orbitals and its dipole in small fields, in PySCF (5 atoms): 157 s on 4 vCPUs (AMD EPYC).", "ωB97X-D3(BJ) single points of a neutral and its cation, with the neutral's Hartree–Fock orbitals and G0W0 levels, in PySCF (5 atoms): 16 s on 4 vCPUs (AMD EPYC)."]}